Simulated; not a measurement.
{"formula": "CsRbNaSb", "space_group": "P-3m1", "property": "refractive index and optical absorption", "method": {"name": "r²SCAN+rVV10 by independent particles, moved to HSE06's gap, without excitons, local fields, phonons or spin–orbit coupling", "program": "dft", "known_error": "In our tests on 54 crystals with direct gaps over 1.2 eV, it missed the refractive index measured below the gap by 3% on average, while Abbe numbers were about a quarter too high, and absorption near the edge was often only half the measured."}, "notes": ["If p, d or f levels of Sb form a band edge, spin–orbit coupling mixes them, which can brighten a weak or forbidden transition, though not one that parity forbids, and can shrink the spread between polarisations.", "The remaining notes are on the crystal's structure and ground state.", "Without spin–orbit coupling, a narrow gap in r²SCAN+rVV10 of a compound of Sb, Te, Hg or Tl can be too wide as well as too narrow.", "With spin–orbit coupling a gap in r²SCAN+rVV10 is usually too narrow, so it needn't be nearer the real one than the gap without."], "caution": "Some of these results are doubtful; see the notes after them.", "values": {"refractive_index_at_long_wavelengths": 2.57, "electronic_permittivity": 6.62, "refractive_index_at_589_nm": 3.11, "refractive_index_at_589_nm_by_polarisation": {"across c": 3.14, "along c": 3.07}, "birefringence_at_long_wavelengths": 0.077, "birefringence_at_589_nm": 0.065, "abbe_number": null, "onset_of_direct_absorption_at_1_per_μm_eV": 1.24, "onset_above_band_gap_eV": 0.26, "onset_of_direct_absorption_at_10_per_μm_eV": 1.9, "direct_absorption_at_589_nm_per_μm": 23, "efficiency_of_an_ideal_solar_cell_0.5_μm_thick_by_direct_absorption_percent": 23.9}, "structure": {"cell": {"a": 5.722, "c": 11.974}, "sites": [["Cs", "2d", "1/3", "2/3", 0.0886], ["Rb", "2d", "1/3", "2/3", 0.4167], ["Na", "2c", 0, 0, 0.2646], ["Sb", "2d", "1/3", "2/3", 0.7398]], "relaxed_in": "r²SCAN+rVV10", "starting_structure": "a calculated one from the Open Quantum Materials Database"}, "ground_state": {"method": "r²SCAN+rVV10", "program": "dft", "energy_above_hull_meV_per_atom": 2, "magnetic_order": "none"}, "notes_on_the_results": {"notes": ["Every transition is moved up by 0.20 eV, which makes the least direct gap 0.98 eV, as in HSE06. That is also its band gap.", "The transition across r²SCAN+rVV10's least direct gap, at Γ, is forbidden or nearly so: its Kane energy 2|p|²/m is under 0.01 eV. The first transition at that point whose mean Kane energy is 1 eV or more lies 0.23 eV higher.", "Some polarisation reaches 1 per μm at 1.23 eV, and at 1.39 eV all of them do, a spread of 0.17 eV. By axis, it is first reached at 1.23 eV across c and 1.39 eV along c.", "Up to 8 eV, the mean ε₂, smoothed by 0.1 eV, has peaks of 7.6 at 2.4 eV, 8.3 at 3.2 eV, 8.3 at 4.0 eV and 2.0 at 6.9 eV.", "Light of 589 nm lies above the direct gap, so the index there is the real part of a complex one, which we haven't tested and which can change fast with the wavelength. The mean index doesn't rise from 656 nm to 486, where it is 3.52 and 2.21, so it has no Abbe number.", "Sunlight (AM1.5G) offers 49.4 mA/cm² above the band gap of 0.98 eV, of which a film 500 nm thick on a mirror, with no reflection at its front, absorbs 38.0. With only the radiative loss of a perfect absorber with that gap, a film's efficiency would be 23.9%.", "Spin–orbit coupling, which is left out, narrows the least direct gap by 0.18 eV, and may move the onsets by as much.", "The onsets share the error of HSE06's gap. In our tests on 27 semiconductors to which it gave under 1 eV, HSE06 missed the measured gap by 0.2 eV on average."]}, "run_times": {"this_property": ["HSE06 single point with band energies (8 atoms, 75 k-points, bands at 5 k-points): 30 s on 16 vCPUs (AMD EPYC).", "r²SCAN+rVV10 single point with independent-particle optics (8 atoms, 108 k-points, 99 bands, k·p interpolation between the k-points): 40 s on 4 vCPUs (AMD EPYC).", "r²SCAN+rVV10 single point with independent-particle optics (8 atoms, 108 k-points, 1 k-point for the optics, 15 empty bands): 22 s on 4 vCPUs (AMD EPYC).", "Together these used 12 vCPU-minutes."]}}